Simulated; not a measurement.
{"formula": "BaCoV2O8", "space_group": "P-3", "property": "phonon spectrum", "method": {"name": "harmonic phonons by finite displacements in r²SCAN+U", "program": "The DFT code for the forces and phonopy 4.13 for the interpolation, with our own scripts for the force constants and sums", "known_error": "In our tests of r²SCAN on magnetic insulators, mostly with a U, the highest optical frequency at Γ, without any longitudinal shift, was typically 1% from the measured one and at worst 35% (17 crystals), and the entropy, which lacks the spins' part, up to 22% too low (4)."}, "notes": ["The force constants are from frozen waves at 4 distinct wavevectors, on a superlattice that is at least 10 Å across.", "The LO–TO splitting is from Born charges and ε∞ found by perturbation theory with PBEsol+U, on the crystal as relaxed in PBEsol+U, with a U of 3.32 eV on Co and 2.4 eV on V, so the longitudinal modes and the highest frequency are less sure than the rest.", "The sums over the modes are given whether or not the crystal survives to each temperature, and leave out anharmonicity, thermal expansion and the spins' part.", "An instability between the calculated wavevectors could be missed, as could a weak one to a uniform strain.", "The Debye temperature is that of a Debye spectrum with the same mean frequency, and can lie far from the usual one, which rests on the sound waves.", "The dispersion's lines are in the reciprocal axes of the conventional cell, and run from Γ up to the wave that doubles the primitive cell. A point with * is interpolated, which is least sure for the lowest branches, and can make a real mode imaginary. At ζ = 0 the longitudinal modes have their shift for that direction.", "The remaining notes are on the crystal's structure and ground state.", "In our tests on oxides, the gap in r²SCAN with a U missed measured ones by 0.5 eV on average, and was about as often too wide as too narrow.", "r²SCAN+U can choose the wrong magnetic order, or give one to a crystal that really has none."], "caution": "Some of these results are doubtful; see the notes after them.", "structure": {"cell": {"a": 5.106, "c": 7.211}, "sites": [["Ba", "1a", 0, 0, 0], ["Co", "1b", 0, 0, 0.5], ["V", "2d", "1/3", "2/3", 0.2891], ["O", "2d", "1/3", "2/3", 0.0595], ["O", "6g", 0.0417, 0.31, 0.3477]], "relaxed_in": "r²SCAN+U (U = 2.3 eV on Co and 1 eV on V)", "starting_structure": "a calculated one from the Alexandria database"}, "values": {"has_imaginary_modes": false, "highest_frequency_cm-1": 949, "optical_frequencies_at_gamma_cm-1": [86, 86, 118, 118, 123, 167, 194, 194, 232, 232, 260, 297, 297, 327, 327, 379, 379, 382, 382, 400, 455, 455, 480, 518, 518, 693, 693, 703, 703, 820, 888, 910, 939], "frequencies_at_zone_boundary_cm-1": {"L": [58, 73, 92, 94, 115, 119, 149, 159, 185, 203, 215, 229, 246, 248, 257, 274, 308, 324, 344, 349, 370, 393, 401, 453, 478, 479, 523, 536, 688, 712, 743, 831, 834, 901, 917, 920], "A": [60, 60, 69, 69, 88, 106, 108, 108, 189, 194, 194, 230, 230, 256, 304, 304, 326, 332, 371, 371, 389, 389, 397, 451, 451, 493, 520, 520, 693, 693, 704, 704, 884, 887, 939, 949], "M": [61, 76, 77, 108, 115, 122, 153, 155, 166, 210, 211, 241, 244, 244, 273, 276, 304, 317, 342, 353, 368, 386, 408, 450, 473, 485, 522, 540, 688, 711, 740, 822, 849, 906, 917, 917]}, "dispersion_cm-1": {"(ζ, 0, 0)": {"ζ = 0": [0, 0, 0, 86, 95, 118, 118, 123, 167, 194, 195, 232, 232, 260, 297, 309, 327, 327, 379, 379, 382, 391, 400, 455, 455, 480, 518, 527, 693, 693, 703, 820, 875, 888, 910, 939], "ζ = 1/4*": [44, 56, 68, 96, 110, 116, 122, 146, 162, 197, 203, 223, 233, 269, 287, 297, 312, 325, 348, 370, 380, 392, 414, 436, 459, 493, 522, 532, 689, 707, 721, 822, 856, 907, 907, 930], "ζ = 1/2": [61, 76, 77, 108, 115, 122, 153, 155, 166, 210, 211, 241, 244, 244, 273, 276, 304, 317, 342, 353, 368, 386, 408, 450, 473, 485, 522, 540, 688, 711, 740, 822, 849, 906, 917, 917]}, "(ζ, ζ, 0)": {"ζ = 0": [0, 0, 0, 86, 95, 118, 118, 123, 167, 194, 195, 232, 232, 260, 297, 309, 327, 327, 379, 379, 382, 391, 400, 455, 455, 480, 518, 527, 693, 693, 703, 820, 875, 888, 910, 939], "ζ = 1/3*": [72, 73, 73, 96, 141, 141, 151, 161, 161, 214, 214, 219, 242, 242, 256, 297, 297, 301, 353, 371, 371, 385, 410, 410, 474, 515, 524, 524, 711, 711, 734, 834, 834, 911, 911, 912], "ζ = 1/2": [61, 76, 77, 108, 115, 122, 153, 155, 166, 210, 211, 241, 244, 244, 273, 276, 304, 317, 342, 353, 368, 386, 408, 450, 473, 485, 522, 540, 688, 711, 740, 822, 849, 906, 917, 917]}, "(0, 0, ζ)": {"ζ = 0": [0, 0, 0, 86, 86, 118, 118, 151, 167, 194, 194, 232, 232, 263, 297, 297, 327, 328, 379, 379, 382, 382, 400, 455, 455, 491, 518, 518, 693, 693, 703, 703, 878, 888, 938, 939], "ζ = 1/4*": [36, 36, 52, 80, 80, 114, 114, 132, 181, 194, 194, 231, 231, 260, 300, 300, 326, 330, 374, 374, 386, 386, 399, 453, 453, 492, 519, 519, 693, 693, 703, 703, 880, 888, 938, 945], "ζ = 1/2": [60, 60, 69, 69, 88, 106, 108, 108, 189, 194, 194, 230, 230, 256, 304, 304, 326, 332, 371, 371, 389, 389, 397, 451, 451, 493, 520, 520, 693, 693, 704, 704, 884, 887, 939, 949]}}, "density_of_states": {"bin_width_cm-1": 50, "percent_of_modes": [1, 10, 10, 6, 11, 7, 8, 9, 5, 5, 7, 0, 0, 3, 6, 0, 4, 2, 8]}, "mean_frequency_cm-1": 394, "mean_frequency_by_element_cm-1": {"Ba": 82, "Co": 343, "V": 405, "O": 437}, "debye_temperature_of_the_mean_frequency_K": 756, "widest_gap_cm-1": 147, "branch_groups": [{"branches": 28, "range_cm-1": [0, 540], "kinetic_energy_percent": {"O": 64, "V": 15, "Ba": 11, "Co": 11}}, {"branches": 8, "range_cm-1": [687, 949], "kinetic_energy_percent": {"O": 78, "V": 22}}], "zero_point_energy_meV_per_atom": 73.3, "vibrational_free_energy_meV_per_atom": {"50 K": 73, "100 K": 71, "200 K": 61, "298 K": 45, "600 K": -41, "1000 K": -210}, "vibrational_entropy_J_per_K_mol_atoms": {"50 K": 1.7, "100 K": 5.5, "200 K": 13.2, "298 K": 19.7, "600 K": 34.2, "1000 K": 46.1}, "isochoric_heat_capacity_J_per_K_mol_atoms": {"50 K": 3.3, "100 K": 7.9, "200 K": 14.5, "298 K": 18.2, "600 K": 22.6, "1000 K": 24.0}, "isochoric_specific_heat_at_298_K_J_per_g_K": 0.512, "mean_on_site_force_constant_N_per_m": {"Ba": 66, "Co": 504, "V": 724, "O": 242}, "rms_displacement_along_one_axis_at_298_K_Å": {"Ba": 0.104, "Co": 0.071, "V": 0.076, "O": 0.101}, "rms_displacement_along_one_axis_at_0_K_Å": {"Ba": 0.041, "Co": 0.036, "V": 0.039, "O": 0.061}, "rms_displacement_by_axis_at_298_K_Å": {"Ba": {"c": 0.087, "perpendicular to c": 0.112}, "Co": {"c": 0.078, "perpendicular to c": 0.067}, "V": {"c": 0.081, "perpendicular to c": 0.074}, "O": {"c": 0.105, "perpendicular to c": 0.099}}}, "ground_state": {"method": "r²SCAN+U", "program": "dft", "energy_above_hull_meV_per_atom": 83, "magnetic_order": "ferromagnetic", "kind_of_order_is_decided_in_this_method": false}, "notes_on_the_results": {"notes": ["Those differ slightly, which adds to the error of any difference between the runs, and can by itself fail a check.", "The optical frequencies at Γ are without the shift of the longitudinal modes, which takes none above the highest.", "The zone's boundary is listed only where a wave doubles the cell. The softest mode there has 82% of its kinetic energy on Ba and 12% on O, and moves the atoms mostly perpendicular to c. Ba moves furthest.", "The forces are those of its calculated ferromagnetic order at 0 K.", "The remaining notes are on the crystal's structure and ground state.", "The magnetic order is undecided, since the lowest states are too close to rank with confidence."]}, "run_times": {"this_property": ["r²SCAN+U single point (12 atoms, 144 k-points, spin-polarised): 29 s on 4 vCPUs (Intel Xeon).", "r²SCAN+U single point, 59 runs (spin-polarised): from 13 s (12 atoms, 144 k-points) to 1.9 min (24 atoms, 72 k-points) on 16 vCPUs, summing to 53 min.", "PBEsol+U single point (12 atoms, 72 k-points, spin-polarised): 15 s on 4 vCPUs (Intel Xeon).", "PBEsol+U search for the lowest filling of the orbitals, 2 runs (12 atoms, 18 k-points, spin-polarised, light settings): 5 to 96 s each on 4 vCPUs (Intel Xeon).", "PBEsol+U single point, 8 runs (12 atoms, spin-polarised): from 5 s (36 k-points, light settings) to 52 s (72 k-points) on 4 vCPUs (Intel Xeon), summing to 3.2 min.", "PBEsol+U relaxation (12 atoms, 72 k-points, spin-polarised, 7 steps): 15 s on 4 vCPUs (Intel Xeon).", "PBEsol+U single point with band energies, 2 runs (12 atoms, 288 k-points, spin-polarised): 5 s (bands at 43 k-points) and 14 s (bands at 69 k-points) on 16 vCPUs.", "PBEsol+U single point with band energies (12 atoms, 288 k-points, bands at 21 k-points, spin-polarised): 21 s on 4 vCPUs (Intel Xeon).", "PBEsol+U DFPT permittivity and Born charges with their ground state (12 atoms, 144 k-points, further k-points of its own for the field's response, spin-polarised): 21 s on 16 vCPUs (AMD EPYC).", "phonopy, phonon spectrum and thermal properties from given force constants (12 atoms): 5 s on 4 vCPUs (AMD EPYC).", "phonopy, phonon density of states from given force constants (12 atoms): 3 s on 4 vCPUs (AMD EPYC).", "phonopy, phonon dispersion from given force constants (12 atoms): 1 s on 4 vCPUs (AMD EPYC).", "Together these used 15 vCPU-hours."]}}